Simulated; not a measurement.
{"formula": "Zn2AlO2N", "space_group": "Cmc2_1", "property": "Seebeck coefficient against doping and temperature", "of": {"carriers": "holes"}, "method": {"name": "Boltzmann equation at a constant relaxation time, on r²SCAN's bands with spin–orbit coupling", "program": "The DFT code and BoltzTraP2 26.3.1", "known_error": "In our only tests with gaps over 1 eV in r²SCAN, on three oxides and TiCoSb, whose gaps reach 2.2 eV, it fell short of all 14 measured coefficients, typically by a third."}, "notes": ["BoltzTraP2 interpolated the bands from 127 k-points that symmetry leaves distinct, and misses further points near the edges by about 3 meV.", "Each mass is that of one parabolic band with as many holes and the same conductivity or Seebeck coefficient.", "The values without an axis are for grains of all orientations side by side.", "While one sign of carrier conducts, the coefficient depends on how the relaxation time changes with energy, and not on its length. The second set of values has scattering in proportion to the density of states, which in doped crystals missed measurements by more, nearly always falling short, and sometimes had the wrong sign.", "Doping only moves the Fermi level in the static crystal's bands, which is crude at 10²¹ per cm³. Phonon drag and polarons are left out, and whether the crystal can be so doped or so heated isn't calculated.", "The remaining notes are on the crystal's structure and ground state.", "The gap of an oxide of Zn, Cd, In or tetravalent Sn in r²SCAN is often half the real one."], "caution": "Some of these results are doubtful; see the notes after them.", "structure": {"cell": {"a": 9.463, "b": 5.531, "c": 5.169}, "sites": [["Zn", "8b", 0.1594, 0.1751, 0], ["Al", "4a", 0, 0.3406, 0.4963], ["O", "8b", 0.1551, 0.1761, 0.6045], ["N", "4a", 0, 0.3548, 0.1405]], "relaxed_in": "r²SCAN", "starting_structure": "a calculated one from the Alexandria database"}, "values": {"net_doping_per_cm3": [1e+18, 1e+19, 1e+20, 1e+21], "seebeck_coefficient_microvolt_per_K": {"300 K": [593, 395, 208, 107], "600 K": [750, 552, 359, 199], "900 K": [837, 639, 442, 257]}, "seebeck_coefficient_with_scattering_by_density_of_states_microvolt_per_K": {"300 K": [535, 338, 145, -8], "600 K": [639, 441, 245, 68], "900 K": [718, 520, 322, 136]}, "seebeck_coefficient_by_axis_microvolt_per_K": {"a": {"300 K": [642, 445, 261, 171], "600 K": [830, 632, 436, 259], "900 K": [888, 689, 491, 297]}, "b": {"300 K": [636, 440, 254, 145], "600 K": [797, 599, 404, 228], "900 K": [867, 668, 471, 279]}, "c": {"300 K": [577, 379, 188, 64], "600 K": [703, 505, 311, 148], "900 K": [788, 590, 393, 210]}}, "conductivity_over_relaxation_time_1e18_per_ohm_m_s": {"300 K": [0.018, 0.18, 1.7, 11], "600 K": [0.011, 0.11, 1.1, 8.6], "900 K": [0.0074, 0.074, 0.73, 6.7]}, "conductivity_over_relaxation_time_by_axis_1e18_per_ohm_m_s": {"a": {"300 K": [0.0068, 0.068, 0.68, 7.4], "600 K": [0.0072, 0.072, 0.72, 7.4], "900 K": [0.0067, 0.067, 0.67, 6.6]}, "b": {"300 K": [0.0073, 0.073, 0.74, 7.7], "600 K": [0.0066, 0.066, 0.65, 6.2], "900 K": [0.0053, 0.053, 0.53, 5.1]}, "c": {"300 K": [0.041, 0.4, 3.7, 18], "600 K": [0.019, 0.19, 1.8, 12], "900 K": [0.01, 0.1, 0.99, 8.2]}}, "fermi_level_below_the_valence_band_top_eV": {"300 K": [-0.12, -0.06, 0.01, 0.11], "600 K": [-0.32, -0.2, -0.08, 0.06], "900 K": [-0.56, -0.38, -0.2, -0.01]}, "conductivity_mass_in_electron_masses": {"300 K": [1.5, 1.5, 1.7, 2.6], "600 K": [2.6, 2.6, 2.7, 3.3], "900 K": [3.8, 3.8, 3.9, 4.2]}, "seebeck_mass_in_electron_masses": {"300 K": [2.2, 2.2, 2.2, 3.9], "600 K": [3.6, 3.7, 3.8, 4.8], "900 K": [4.8, 4.8, 4.8, 5.2]}, "highest_power_factor_over_relaxation_time_1e10_W_per_m_K2_s": {"300 K": 13, "600 K": 34, "900 K": 44}, "doping_at_that_power_factor_per_cm3": {"300 K": 1e+21, "600 K": 1e+21, "900 K": 1e+21}, "seebeck_coefficient_at_that_power_factor_microvolt_per_K": {"300 K": 107, "600 K": 199, "900 K": 257}, "gap_of_these_bands_eV": 2.29}, "ground_state": {"method": "r²SCAN", "program": "dft", "energy_above_hull_meV_per_atom": 10, "magnetic_order": "none"}, "notes_on_the_results": {"notes": ["The bands have a gap of 2.29 eV, against a gap of 2.30 eV without spin–orbit coupling.", "Within 0.3 eV of their top, the valence bands have maxima at Γ (one valley), at the zone-boundary point k = (0, 0, 0.5) (one valley, shared by 2 bands, 0.12 eV lower), at a point near k = (0, 0.33, 0.06) (2 valleys, 0.17 eV lower), at the zone-boundary point k = (0, 0, 0.5) (one valley, shared by 2 bands, 0.21 eV lower) and further off at other points. Here k is in the reciprocal axes of the conventional cell. Valleys with a barrier of under 15 meV between them count as one.", "The highest power factor is sought among the dopings of 10¹⁷ to 10²¹ per cm³ that give the coefficient the carriers' own sign, and leave the Fermi level within 0.5 eV of the gap. At 300, 600 and 900 K it is still rising at one of those limits."]}, "run_times": {"this_property": ["r²SCAN+SOC single point with band energies, 3 runs (12 atoms, 72 k-points): from 9 s (bands at 27 k-points) to 16 s (bands at 62 k-points) on 16 vCPUs (AMD EPYC), summing to 40 s.", "BoltzTraP2, band interpolation and Boltzmann transport (12 atoms, 12 bands, 127 irreducible k-points): 7 s on 4 vCPUs (Intel Xeon).", "BoltzTraP2, band interpolation and search for valleys (12 atoms, 12 bands, 127 irreducible k-points): 4 s on 4 vCPUs (Intel Xeon).", "Together these used 11 vCPU-minutes."]}}